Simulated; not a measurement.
{"material": "amorphous Sr₄₀Al₃₀Si₃₀ oxide", "nominal_atomic_percent": {"Al": 12.24, "O": 59.18, "Si": 12.24, "Sr": 16.33}, "how_its_cells_were_made": "The learned potential PET-MAD-S 1.6 cooled 6 melts of about 98 atoms (starting temperature 3500 to 4200 K) at 78 to 93 K/ps, with its pressure corrected to DFT's, to 45% of their starting temperature, and then to 300 K in a few ps. VASP, in r²SCAN+rVV10 without spin, then relaxed each glass's atoms and volume at 0 K. Springs kept the hot anions from pairing. So fast a quench leaves more disorder than a real glass has, and the composition may really crystallise or unmix.", "cell": "Number 3 of 6. One cell's values scatter about the glass's.", "atoms_in_the_cell": {"Al": 12, "O": 58, "Si": 12, "Sr": 16}, "structure": {"method": "A learned potential's quench, last relaxed in r²SCAN+rVV10 by our DFT code.", "cubic_cell_side_angstrom": 11.134, "positions_angstrom": {"Al": [[0.18, 4.45, 0.77], [5.91, 5.24, 4.6], [8.11, 4.54, 6.48], [1.97, 8.37, 2.55], [5.73, 2.88, 10.77], [10.41, 1.86, 10.53], [6.56, 2.54, 8.02], [8.3, 4.05, 0.86], [2.52, 4.35, 6.08], [8.75, 0.15, 3.9], [3.14, 5.75, 3.47], [7.48, 2.86, 3.95]], "O": [[0.56, 9.1, 5.65], [4.57, 6.28, 4.37], [1.11, 8.41, 8.16], [3.09, 5.35, 7.37], [2.81, 1.01, 8.86], [9.8, 3.64, 11.04], [7.19, 10.0, 10.14], [8.62, 5.72, 1.25], [3.62, 5.18, 10.6], [1.68, 8.89, 0.81], [3.65, 10.66, 0.69], [6.56, 1.28, 11.08], [6.01, 2.04, 6.46], [3.54, 2.88, 6.2], [7.08, 5.24, 3.28], [6.7, 7.37, 9.49], [9.32, 6.82, 3.56], [9.16, 8.19, 10.12], [4.29, 2.86, 0.65], [4.83, 9.8, 7.17], [0.62, 0.44, 7.61], [10.82, 3.77, 2.4], [0.57, 6.64, 6.29], [4.43, 0.98, 4.61], [7.3, 7.68, 2.13], [2.93, 8.08, 6.18], [6.98, 0.88, 8.53], [5.68, 3.41, 4.35], [5.84, 9.8, 2.54], [3.8, 5.06, 2.02], [2.34, 4.54, 4.39], [6.71, 5.54, 6.11], [3.9, 8.39, 10.37], [0.17, 6.13, 0.54], [9.16, 10.77, 5.51], [0.17, 5.49, 8.78], [0.55, 0.18, 10.29], [9.54, 5.53, 6.83], [0.24, 9.36, 2.98], [3.73, 8.13, 1.89], [8.36, 2.95, 2.25], [0.51, 2.45, 9.36], [1.76, 6.82, 3.24], [7.27, 1.12, 3.88], [9.95, 1.43, 3.6], [9.08, 0.84, 10.02], [7.05, 8.75, 4.6], [7.87, 3.68, 7.98], [8.15, 9.0, 7.84], [1.78, 3.69, 0.64], [8.57, 3.49, 5.14], [2.49, 9.64, 3.75], [0.71, 4.07, 6.49], [6.83, 4.17, 0.01], [1.03, 0.4, 4.65], [8.55, 9.95, 2.74], [5.28, 2.93, 9.11], [10.51, 1.5, 1.13]], "Si": [[0.02, 5.38, 7.22], [8.09, 6.33, 2.67], [7.75, 8.59, 9.37], [1.43, 8.03, 6.63], [3.36, 9.07, 0.6], [7.52, 0.48, 10.01], [7.17, 9.11, 3.01], [1.21, 0.98, 9.02], [9.96, 2.4, 2.35], [0.97, 9.99, 4.31], [4.84, 2.32, 5.37], [3.33, 4.21, 0.74]], "Sr": [[5.24, 0.84, 2.25], [1.76, 6.88, 10.0], [4.81, 7.15, 7.53], [2.88, 0.04, 6.41], [2.94, 3.52, 8.91], [4.65, 10.64, 9.4], [5.43, 6.65, 0.46], [6.82, 10.76, 6.35], [1.42, 0.25, 1.48], [10.57, 1.72, 5.97], [10.4, 9.86, 8.65], [10.08, 8.11, 1.27], [0.05, 5.36, 4.14], [9.17, 8.23, 5.64], [4.55, 8.73, 4.46], [8.96, 5.65, 9.52]]}}, "density": {"method": "The volume that VASP's r²SCAN+rVV10 gave after the learned potential's quench.", "known_error": "It was 4% from the measured density (root mean square) in 45 oxide glasses and dense films.", "g_per_cm3": 3.6}, "thermal_conductivity": {"method": "Calculated by the harmonic theory of Allen and Feldman, in r²SCAN+rVV10 without spin, by our plane-wave PAW DFT code. That relaxed the cell's atoms again at its volume, to 0.003 eV/Å, and found its force constants by perturbation theory, at 500 eV and Γ. They were interpolated to 4×4×4 wavevectors, with the long-ranged forces of the Born charges. A mode's diffusivity sums its couplings to the others by the heat flux, and we gave that sum's delta function a Gaussian's standard deviation of 1.2 meV, which is four spacings of the lower half of the modes. The modes have Bose–Einstein statistics, and the structure is frozen at every temperature. Anharmonicity, the long free paths of sound waves, any electrons' heat and a film's interfaces are left out.", "known_error": "It usually reads low, and it failed its check on films. For about 55 bulk oxide glasses at room temperature, it gave a median 0.8 of the measured value, and 0.65 to 1.1 for eight in ten. About a quarter of those were measured as diffusivities, which we multiplied by our own heat capacities. For 19 oxide and nitride films the median was 0.8 too, but that range was 0.5 to 1.6, and it predicted the changes between one laboratory's films no better than assuming none. In–Zn and In–Ga–Zn oxides read 0.45 to 0.75, and no oxide of Hf or Zr could be checked. Other temperatures are nearly unchecked, and the cold values can be much lower still, as Si₃N₄'s was at 100 K.", "cautions": ["Some of these results are doubtful; see the notes after them."], "at_300_k_w_per_m_k": 0.706, "along_x_y_and_z_at_300_k_w_per_m_k": [0.789, 0.666, 0.663], "by_temperature_w_per_m_k": {"100 K": 0.419, "150 K": 0.537, "200 K": 0.614, "250 K": 0.668, "300 K": 0.706, "400 K": 0.757, "500 K": 0.786, "600 K": 0.805}, "notes_on_the_results": {"cautions": ["In this cell, some interpolated modes away from Γ are imaginary, and are left out."]}}, "dielectric_response": {"method": "Perturbation theory in r²SCAN+rVV10 by our DFT code, on a shifted 2×2×2 mesh, with the ions' part from the harmonic modes at Γ. One soft mode can dominate that part in a cell.", "known_error": "These weren't themselves checked against measurements. In 356 oxide cells both constants were a median 2% above those of a method in VASP, whose static constant erred by about 25% against measured oxides. That one was 1.6 to 1.8 times too high for five of nine films with much La or Zr, and only 0.4 to 0.6 of the four highest measured constants, those of Nb₂O₅, SrTa₂O₆, LaLuO₃ and a bismuth borate.", "electronic_dielectric_constant": 2.75, "static_dielectric_constant": 10.4, "mean_born_charges_e": {"Al": 2.59, "O": -1.81, "Si": 2.94, "Sr": 2.44}}, "run_times": ["r²SCAN+rVV10 relaxation, perturbation theory with a field and Allen–Feldman sums in our DFT code (98 atoms): 393 s on 16 vCPUs (AMD EPYC)."]}